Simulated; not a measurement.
{"formula": "PdAu2F8", "space_group": "C2/m", "property": "refractive index and optical absorption", "method": {"name": "r²SCAN+rVV10 by independent particles, moved to HSE06's gap, without excitons, local fields, phonons or spin–orbit coupling", "program": "dft", "known_error": "We have no test on magnets, and in our tests on 54 other crystals with direct gaps over 1.2 eV, it missed the refractive index measured below the gap by 3% on average."}, "notes": ["Spin–orbit coupling, which is left out, narrows the band gap by an estimated 0.11 eV, and may move the onsets by as much.", "The onsets share the error of HSE06's gap. We have no test on such magnets, and in our tests on 44 magnetic insulators of 3d metals HSE06 missed the measured gap by 0.7 eV on average.", "Coordinates of k are in the reciprocal axes of the conventional cell.", "The remaining notes are on the crystal's structure and ground state.", "Without a U, the gap in r²SCAN+rVV10 of a compound with moments on an open d shell can be several times too narrow.", "With spin–orbit coupling a gap in r²SCAN+rVV10 is usually too narrow, so it needn't be nearer the real one than the gap without.", "r²SCAN+rVV10 can choose the wrong magnetic order, or give one to a crystal that really has none."], "caution": "Some of these results are doubtful; see the notes after them.", "structure": {"cell": {"a": 8.854, "b": 7.364, "c": 4.887, "beta": 102.06}, "sites": [["Pd", "2a", 0, 0, 0], ["Au", "4i", 0.3162, 0, 0.5328], ["F", "4i", 0.1862, 0, 0.8287], ["F", "4i", 0.4495, 0, 0.2399], ["F", "8j", 0.1115, 0.171, 0.2682]], "relaxed_in": "r²SCAN+rVV10", "starting_structure": "a calculated one from the Alexandria database"}, "values": {"refractive_index_at_long_wavelengths": 2.94, "electronic_permittivity": 9.83, "refractive_index_at_589_nm": 2.06, "refractive_index_at_589_nm_by_polarisation": {"at 28° from a": 1.32, "along b": 2.36, "at 40° from c": 2.57}, "birefringence_at_long_wavelengths": 2.401, "birefringence_at_589_nm": 1.249, "abbe_number": null, "onset_of_direct_absorption_at_1_per_μm_eV": 1.56, "onset_above_band_gap_eV": 0.13, "onset_of_direct_absorption_at_10_per_μm_eV": 1.56, "direct_absorption_at_589_nm_per_μm": 41, "efficiency_of_an_ideal_solar_cell_0.5_μm_thick_by_direct_absorption_percent": 27.9}, "ground_state": {"method": "r²SCAN+rVV10", "program": "dft", "energy_above_hull_meV_per_atom": null, "magnetic_order": "antiferromagnetic"}, "notes_on_the_results": {"notes": ["Every transition is moved up by 0.97 eV, which makes the least direct gap 1.56 eV, as in HSE06. The band gap in HSE06 is 1.43 eV, and without phonons nothing is absorbed between the two.", "The transition across r²SCAN+rVV10's least direct gap, at a point near k = (0.94, 0, −0.14), is weak: its Kane energy 2|p|²/m is 0.62 eV, as a mean over polarisations. No transition at that point up to 3.0 eV higher has a mean Kane energy of 1 eV. But absorption is strong just above that gap, so the transition across the least direct gap doesn't describe the edge.", "Up to 9 eV, the mean ε₂, smoothed by 0.1 eV, has peaks of 41 at 1.7 eV, 5.2 at 3.6 eV and 3.2 at 7.2 eV.", "Light of 589 nm lies above the direct gap, so the index there is the real part of a complex one, which we haven't tested and which can change fast with the wavelength. The mean index doesn't rise from 656 nm to 486, where it is 2.24 and 1.76, so it has no Abbe number.", "The mean indices, the absorption, its onsets and the efficiency are from n and k averaged over the three principal polarisations, whose permittivities are the eigenvalues of the complex tensor. The electronic permittivity is the mean of those eigenvalues in the static limit, and so needn't be the mean index squared. At 589 nm the three polarisations have indices of 1.35, 2.36 and 2.47, and coefficients 4πk/λ of 109, 2.0 and 13 per μm. The principal polarisations aren't all linear here, so their indices differ from those of linear ones, which give the birefringence. Where the polarisations differ much, a real film or powder can be far from their mean, depending on its grains' size and orientation. For the first polarisation, ε₁ is negative, and a flat face would reflect 83% of the light, so the coefficient says how fast light dies away inside the crystal, and not how much of a beam is absorbed. Strong transitions at lower photon energies push at least one polarisation's ε₁ near or below zero there. Local fields and those transitions' lifetimes would move and weaken that resonance, so the values at this wavelength are only rough.", "Sunlight (AM1.5G) offers 31.6 mA/cm² above the band gap of 1.43 eV, of which a film 500 nm thick on a mirror, with no reflection at its front, absorbs 26.8 by direct transitions. With only the radiative loss of a perfect absorber with that gap, a film's efficiency would be 27.9%. That is as uncertain as the absorption near the edge.", "The shift exceeds the gap that it corrects, so the strength of the absorption near the edge is uncertain. Where that absorption is strong, the index is uncertain too, even at long wavelengths. In a magnet one shift for all transitions is crude, and those within an ion's own shell, which colour many such crystals, are missing. Local fields would lower the index and the absorption most for light polarised perpendicular to its layers. In our tests on four layered semiconductors, that index less the one within the layers was 0.2 to 0.6 too high, so a large birefringence may be half the real one, and a small one many times too small or of the wrong sign. If p, d or f levels of Au form a band edge, spin–orbit coupling mixes them, which can brighten a weak or forbidden transition, though not one that parity forbids.", "The remaining notes are on the crystal's structure and ground state.", "Against the structure on which the magnetic orders were first compared, the lowest one's relaxation shifts atoms by up to 0.11 Å."]}, "run_times": {"this_property": ["HSE06 single point with band energies (11 atoms, 54 k-points, bands at 10 k-points, spin-polarised): 47 s on 16 vCPUs (AMD EPYC).", "r²SCAN+rVV10 single point with independent-particle optics (11 atoms, 256 k-points, 128-point k-mesh for the optics, 95 bands, k·p interpolation between the k-points, spin-polarised): 45 s on 16 vCPUs (AMD EPYC).", "r²SCAN+rVV10 single point with independent-particle optics (11 atoms, 256 k-points, 1 k-point for the optics, 20 empty bands, spin-polarised): 54 s on 16 vCPUs (AMD EPYC).", "Together these used 39 vCPU-minutes."]}}